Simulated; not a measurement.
{"formula": "V2GaSn2", "space_group": "Cmce", "property": "Mössbauer parameters", "of": {"nucleus": "119Sn"}, "method": {"name": "r²SCAN", "program": "dft", "known_error": "In our tests its isomer shifts missed 27 measured ones by 0.12 mm/s on average, and its splittings were typically a quarter off, and too large for tin(II)."}, "notes": ["The parameters are for atoms at rest. Velocities are for the γ ray of 23.87 keV. The splitting has the sign of eQVzz, for the excited level's tabulated quadrupole moment Q of −132 mb (Stone, IAEA, INDC(NDS)-0833, 2021). A site's number counts its element's sites in the structure's order.", "The hyperfine field rests on the calculated magnetic order, leaves out its orbital and dipolar parts, and isn't given as a value. At Sb in Pd₂MnSb it was 15% too large (Phys. Rev. C 13, OSTI 7362589).", "The isomer shift is against CaSnO₃ or SnO₂, from the density at the nucleus by a straight line that is fitted to the measured shifts of 27 sites. How well it ranks similar crystals hasn't been tested.", "Spin–orbit coupling is left out, which can move the gradients at and beside Sn. In our tests it moved some heavy elements' by next to nothing, and Bi's in Bi₂Se₃ by over half.", "The gradients are those of the magnetic state, whose order, uneven filling of the orbitals or slight distortion can give a site a gradient or an asymmetry that the structure's symmetry forbids.", "The remaining notes are on the crystal's structure and ground state.", "r²SCAN puts grey tin, the reference for Sn, about 0.1 eV per atom too far below white tin, the metal (against the real difference in Mehl et al., arXiv:2010.07168). So a metal's formation energy can be about 0.1 eV too high for each Sn atom, as our fit to measured intermetallics also finds, with a wide scatter. That changes its energy above the hull only where elemental Sn is a competing phase."], "caution": "The crystal's structure or ground state is in some doubt; see the notes after the results.", "values": {"sites": {"Sn1": {"isomer_shift_mm_per_s": 1.98, "quadrupole_splitting_mm_per_s": -1.9, "Vzz_1e21_V_per_m2": 22.0, "asymmetry": 0.51, "Vzz_axis": "at 89° to its shortest bond (to V)", "contact_hyperfine_field_T": null}, "Sn2": {"isomer_shift_mm_per_s": 1.97, "quadrupole_splitting_mm_per_s": 1.76, "Vzz_1e21_V_per_m2": -21.0, "asymmetry": 0.29, "Vzz_axis": "at 28° to its shortest bond (to V)", "contact_hyperfine_field_T": null}}, "mean_isomer_shift_mm_per_s": 1.98}, "structure": {"cell": {"a": 5.613, "b": 18.791, "c": 6.761}, "sites": [["V", "8e", 0.25, 0.1586, 0.25], ["V", "8f", 0, 0.0747, 0.5249], ["Ga", "8e", 0.25, 0.0158, 0.25], ["Sn", "8f", 0, 0.1102, 0.9224], ["Sn", "8f", 0, 0.2221, 0.5746]], "relaxed_in": "r²SCAN", "starting_structure": "a measured one from the Crystallography Open Database"}, "ground_state": {"method": "r²SCAN", "program": "dft", "energy_above_hull_meV_per_atom": 31, "magnetic_order": "antiferromagnetic"}, "notes_on_the_results": {"notes": ["At Sn1 the calculation gives a contact hyperfine field of size 8.1 T.", "At Sn2 the calculation gives a contact hyperfine field of size 9.2 T.", "By Löwdin's projections, Sn1's valence shell holds 1.40 s and 2.71 p electrons, of which the p orbital along the axis of Vzz holds 0.74 electrons, and the two across it 0.98 each on average; Sn2's valence shell holds 1.46 s and 2.79 p electrons, of which the p orbital along the axis of Vzz holds 1.10 electrons, and the two across it 0.84 each on average. These counts move charge from anions to cations, so they compare only between sites with like neighbours, and to about 0.03 electron. In our tests such counts followed large changes of a gradient, but not always those of about 10%. In a few test crystals an s electron was worth about +3.6 mm/s of shift, and a p electron −0.4.", "The remaining notes are on the crystal's structure and ground state.", "Only some starts reach its moments, and DFT often gives such a metal moments that the real one lacks, so this one's may not be real."]}, "run_times": {"this_property": ["r²SCAN single point with electric field gradients, 2 runs (20 atoms, spin-polarised): 2.3 min (270 k-points) and 6.7 min (576 k-points) on 16 vCPUs (AMD EPYC).", "r²SCAN single point (20 atoms, 270 k-points, spin-polarised): 3.6 min on 16 vCPUs (AMD EPYC).", "Together these used 3.4 vCPU-hours."]}}